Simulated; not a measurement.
{"formula": "Ca2MgZn3Sn4", "space_group": "P-4m2", "property": "plasma frequency and Fermi velocity", "method": {"name": "r²SCAN", "program": "The DFT code and BoltzTraP2 26.3.1", "known_error": "In our tests on 28 metals, its plasma frequencies missed the measured ones by 13% in the median and were mostly too high, most of all in the magnets Fe and FeSn, at 1.7 and 2.6 times the measured."}, "notes": ["BoltzTraP2 interpolated the bands from 9912 irreducible k-points. The sums over the Fermi surface are at 300 K, without spin–orbit coupling. The plasma frequency is Drude's, unscreened. All electrons are taken to have one mean free path λ, which isn't calculated. Correlations that make electrons heavier are left out.", "The remaining notes are on the crystal's structure and ground state.", "r²SCAN puts grey tin, the reference for Sn, about 0.1 eV per atom too far below white tin, the metal (against the real difference in Mehl et al., arXiv:2010.07168). So a metal's formation energy can be about 0.1 eV too high for each Sn atom, as our fit to measured intermetallics also finds, with a wide scatter. That changes its energy above the hull only where elemental Sn is a competing phase."], "values": {"plasma_frequency_eV": 4.51, "rms_fermi_velocity_1e5_m_per_s": 9.88, "resistivity_times_mean_free_path_1e-16_ohm_m2": 27.4, "lowest_plasma_frequency_eV": 1.37, "highest_plasma_frequency_eV": 5.44, "resistivity_times_mean_free_path_along_best_axis_1e-16_ohm_m2": 19.5, "resistivity_times_mean_free_path_along_worst_axis_1e-16_ohm_m2": 144}, "structure": {"cell": {"a": 4.563, "c": 11.571}, "sites": [["Ca", "2g", 0, 0.5, 0.2551], ["Mg", "1a", 0, 0, 0], ["Zn", "1b", 0.5, 0.5, 0], ["Zn", "2g", 0, 0.5, 0.6357], ["Sn", "1c", 0.5, 0.5, 0.5], ["Sn", "1d", 0, 0, 0.5], ["Sn", "2g", 0, 0.5, 0.8571]], "relaxed_in": "r²SCAN", "starting_structure": "a calculated one from the Alexandria database"}, "ground_state": {"method": "r²SCAN", "program": "dft", "energy_above_hull_meV_per_atom": 54, "magnetic_order": "none"}, "notes_on_the_results": {"notes": ["The plasma frequency is 5.44 eV in the ab plane and 1.37 along c, with a root mean square of 4.51. On their own k-mesh, these sums have 0.19 states per eV and atom at the Fermi level.", "The resistivity times λ is 19.5 × 10⁻¹⁶ Ω m² in the ab plane and 144 along c, with a harmonic mean of 27.4."]}, "run_times": {"this_property": ["r²SCAN single point with band energies (10 atoms, 196 k-points, bands at 40 k-points): 28 s on 4 vCPUs (AMD EPYC).", "r²SCAN single point with band energies, 16 runs (10 atoms, 196 k-points): from 13 s (bands at 93 k-points) to 95 s (bands at 2,478 k-points) on 16 vCPUs (AMD EPYC), summing to 14 min.", "BoltzTraP2, band interpolation and Boltzmann transport, 5 runs (10 atoms, 5 bands): from 4 s (40 irreducible k-points) to 24 s (1,350 irreducible k-points) on 4 vCPUs (AMD EPYC), summing to 61 s.", "BoltzTraP2, band interpolation and Boltzmann transport, 2 runs (10 atoms, 5 bands): 62 s (3,696 irreducible k-points) and 8.7 min (9,912 irreducible k-points) on 32 vCPUs.", "Together these used 8.9 vCPU-hours."]}}